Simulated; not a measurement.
{"formula": "Bi2FeSbO8", "space_group": "Cmmm", "property": "surface energy and work function", "of": {"face": "(0 0 1)", "termination": "half a plane of FeO2, with Bi at 1.62 Å beneath it as cut"}, "method": {"name": "r²SCAN on a slab", "program": "dft", "known_error": "In our r²SCAN tests on four faces of Fe and Ni, work functions were 0.25 to 1.0 eV too low, and Fe's mean surface energy matched measurement; other magnets' are untested."}, "notes": ["The slab was started in the crystal's magnetic order, and no other was tried at the face.", "The surface stress is rough: in our test on one face of a metal, it went from 0.8 to 1.9 N/m with the mesh and the thickness.", "The moments are sizes, for each element's outermost atoms, however deep those lie. Each is within a sphere whose radius is about 0.4 of its atom's shortest bond, so a change in that bond at the face changes the value by that alone.", "The cut leaves half of one plane on each side, and a face that ends in a whole plane can have very different values.", "The cut breaks 8.4 Bi–O (2.21 Å) and 8.4 Fe–O (2.14 Å) bonds per nm², for the two new faces together.", "The slab's atoms weren't shaken in DFT, so any distortion that orders the orbitals at the face may have been missed. In our tests with a U on six faces whose ions have a choice of orbitals, shaking lowered two surface energies, by 12 and 23%.", "The slab is bare and stoichiometric. A learned potential (PET-OMat) chose its cut and starting positions, from which r²SCAN relaxed it. A reconstruction may have been missed, and no other thickness was tried.", "The values leave out spin–orbit coupling.", "The remaining notes are on the crystal's structure and ground state.", "Without a U, r²SCAN can turn an insulating oxide or halide with moments into a metal.", "r²SCAN can give a metal moments that are too large, or that the real one lacks, and can choose the wrong order."], "caution": "Some of these results are doubtful; see the notes after them.", "values": {"surface_energy_J_per_m2": 0.4, "work_function_eV": 5.79, "tensile_surface_stress_averaged_over_directions_N_per_m": 0.4, "outer_atoms_move_out_from_slab_middle_A": {"Fe": -0.58, "O": 0.03}, "moment_within_spheres_of_topmost_atoms_μB": {"Fe": 2.76}, "their_moment_within_spheres_in_the_crystal_μB": {"Fe": 3.72}}, "structure": {"cell": {"a": 6.831, "b": 6.959, "c": 6.627}, "sites": [["Bi", "4k", 0, 0, 0.2446], ["Fe", "2b", 0.5, 0, 0], ["Sb", "2c", 0.5, 0, 0.5], ["O", "4g", 0.2192, 0, 0], ["O", "4h", 0.2086, 0, 0.5], ["O", "8n", 0, 0.3198, 0.2613]], "relaxed_in": "r²SCAN", "starting_structure": "a calculated one from the Alexandria database", "slab": {"atoms": 48, "thickness_A": 13.3, "surface_cell": {"a": 6.83, "b": 6.96, "gamma": 90.0}}}, "ground_state": {"method": "r²SCAN", "program": "dft", "energy_above_hull_meV_per_atom": 137, "magnetic_order": "antiferromagnetic", "kind_of_order_is_decided_in_this_method": false}, "notes_on_the_results": {"notes": ["In r²SCAN+U (U = 2.5 eV on Fe) the crystal is a metal. Here it's relaxed and cut without the U, which our slabs keep only for closed shells, or for magnets with a clear gap. The slab's d or f electrons may still have settled in other orbitals than the crystal's, which isn't checked directly.", "The remaining notes are on the crystal's structure and ground state.", "The magnetic order is undecided, since the lowest states are too close to rank with confidence."]}, "run_times": {"this_property": ["The learned potential PET-OMat, first guess at the structure, which DFT may not use (24 atoms): 12 s on 4 vCPUs (AMD EPYC).", "The learned potential PET-OMat, screening and relaxations of candidate slabs, 4 runs: from 2.4 min (at most 96 atoms, 1 face) to 6.6 min (at most 96 atoms, 9 faces) on 16 vCPUs (AMD EPYC), summing to 17 min.", "r²SCAN relaxation in a fixed cell, 3 runs (spin-polarised, cell with vacuum): from 2.1 min (72 atoms, 18 k-points, 10 steps) to 6.2 min (48 atoms, 36 k-points, 11 steps) on 16 vCPUs, summing to 13 min.", "r²SCAN single point, 6 runs (spin-polarised): from 55 s (48 atoms, 320 k-points) to 4.5 min (72 atoms, 60 k-points, cell with vacuum) on 16 vCPUs, summing to 10 min.", "r²SCAN single point with band energies (72 atoms, 40 k-points, bands at 14 k-points, spin-polarised, cell with vacuum): 2.1 min on 16 vCPUs (AMD EPYC).", "Together these used 11 vCPU-hours.", "These runs were for 3 cuts of its faces together."]}}